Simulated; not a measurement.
{"formula": "CsRbCa2P2", "space_group": "P4mm", "property": "band gap", "method": {"name": "HSE06, without phonons or spin–orbit coupling, but for the values that name the coupling", "program": "dft", "known_error": "In our tests on 150 semiconductors to which it gave 1 to 4 eV, HSE06 missed the measured gap by 0.3 eV on average, and was up to about 1 eV too narrow in ionic ones."}, "values": {"band_gap_eV": 2.32, "gap_type": "indirect", "valence_top_at": "M", "conduction_bottom_at": "Γ", "least_direct_gap_eV": 2.65, "least_direct_gap_at": "Γ", "band_gap_with_spin_orbit_eV": 2.32}, "structure": {"cell": {"a": 5.036, "c": 7.876}, "sites": [["Cs", "1a", 0, 0, 0], ["Rb", "1b", 0.5, 0.5, 0.2498], ["Ca", "2c", 0.5, 0, 0.6233], ["P", "1a", 0, 0, 0.4459], ["P", "1b", 0.5, 0.5, 0.8022]], "relaxed_in": "r²SCAN+rVV10", "starting_structure": "a calculated one from the Open Quantum Materials Database"}, "ground_state": {"method": "r²SCAN+rVV10", "program": "dft", "energy_above_hull_meV_per_atom": 4, "band_gap_eV": 2.02, "magnetic_order": "none"}, "notes_on_the_results": {"notes": ["Spin–orbit coupling doesn't change the gap in r²SCAN on this structure, and so is taken not to change HSE06's."]}, "run_times": {"this_property": ["HSE06 single point with band energies (6 atoms, 75 k-points, bands at 5 k-points): 9 s on 16 vCPUs (AMD EPYC).", "r²SCAN single point, 2 runs (6 atoms): 7 s (75 k-points) and 10 s (192 k-points) on 4 vCPUs (AMD EPYC).", "r²SCAN single point with band energies, 2 runs (6 atoms, 75 k-points): 8 s (bands at 6 k-points) and 12 s (bands at 39 k-points) on 4 vCPUs (AMD EPYC).", "r²SCAN+SOC single point with band energies (6 atoms, 75 k-points, with a search for the band edges over many further k-points): 20 s on 16 vCPUs (AMD EPYC).", "Together these used 10 vCPU-minutes.", "Of these, the runs added for a study of the band edges with spin–orbit coupling (methods run: r²SCAN, r²SCAN+SOC) used 7.8 vCPU-minutes.", "A calculation may also rest on runs that weren't added for it."]}}